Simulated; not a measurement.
{"material": "Cu3Al", "structure_type": "space group Pmmn", "space_group": "Pmmn (59)", "method": "Plane-wave PAW DFT, on a perfect, fully ordered crystal. r²SCAN, PBEsol and RPBE each relaxed it at 0 K within its space group, and searched its primitive cell for a lower electronic or magnetic state. Each keeps its own lattice. The main method is r²SCAN, whose lattice and moments any further method takes, with no such search. Spin–orbit coupling is left out unless it's named. The linearised Boltzmann equation was solved with harmonic phonons and their couplings from density-functional perturbation theory. It leaves out thermal expansion, anharmonicity, defects, and scattering by other electrons or by spins. A mean resistivity is that of the mean conductivity. A mean free path is the Fermi surface's ρλ over the resistivity, unless it's weighted by the current.", "lab_check": "This method missed its lab check. At room temperature the main method differed from the measured phonon-limited resistivities of 10 compounds by a factor of 1.6 on average (7 too low). Studies of one compound can differ by 70%. It differed from 16 less certain values, most of which include defects' resistance, by a factor of 1.9 on average (15 too low).", "conventional_cell_by_method": {"r²SCAN": {"a_A": 4.1873, "b_A": 5.1386, "c_A": 4.4771}, "PBEsol": {"a_A": 4.175, "b_A": 5.1232, "c_A": 4.4688}, "RPBE": {"a_A": 4.28, "b_A": 5.2605, "c_A": 4.5825}}, "primitive_cell_in_r²SCAN": {"vectors_A": [[4.1873, 0.0, 0.0], [0.0, 5.1386, 0.0], [0.0, 0.0, 4.4771]], "fractional_sites": [["Al", 0.0, 0.0, 0.6649], ["Al", 0.5, 0.5, 0.3351], ["Cu", 0.0, 0.5, 0.6675], ["Cu", 0.5, 0.0, 0.3325], ["Cu", 0.0, 0.2509, 0.1642], ["Cu", 0.0, 0.7491, 0.1642], ["Cu", 0.5, 0.2491, 0.8358], ["Cu", 0.5, 0.7509, 0.8358]]}, "by_method": {"r²SCAN": {"resistivity_uohm_cm": {"295 K": {"along a": 3.47, "along b": 5.17, "along c": 5.15, "mean": 4.44}, "373 K": {"along a": 4.5, "along b": 6.71, "along c": 6.68, "mean": 5.76}, "673 K": {"along a": 8.32, "along b": 12.4, "along c": 12.4, "mean": 10.7}}, "at_295_K": {"mean_free_path_nm": {"along a": 19.6, "along b": 16.5, "along c": 15.4}, "current_weighted_mean_free_path_nm": {"along a": 21.1, "along b": 19.1, "along c": 17.7}}, "on_the_0_K_Fermi_surface": {"electron_phonon_coupling": 0.278, "transport_coupling": {"along a": 0.259, "along b": 0.276, "along c": 0.29}, "log_mean_phonon_meV": 17.7, "squared_plasma_energy_eV2": {"along a": 81.6, "along b": 58.0, "along c": 61.2}}}, "PBEsol": {"resistivity_uohm_cm": {"295 K": {"along a": 3.47, "along b": 5.17, "along c": 5.16, "mean": 4.44}, "373 K": {"along a": 4.5, "along b": 6.7, "along c": 6.68, "mean": 5.75}, "673 K": {"along a": 8.28, "along b": 12.3, "along c": 12.3, "mean": 10.6}}, "at_295_K": {"mean_free_path_nm": {"along a": 19.5, "along b": 16.2, "along c": 15.1}, "current_weighted_mean_free_path_nm": {"along a": 21.0, "along b": 18.7, "along c": 17.3}}, "on_the_0_K_Fermi_surface": {"electron_phonon_coupling": 0.268, "transport_coupling": {"along a": 0.251, "along b": 0.268, "along c": 0.282}, "log_mean_phonon_meV": 18.0, "squared_plasma_energy_eV2": {"along a": 78.8, "along b": 56.4, "along c": 59.6}}}, "RPBE": {"resistivity_uohm_cm": {"295 K": {"along a": 3.91, "along b": 5.63, "along c": 5.63, "mean": 4.91}, "373 K": {"along a": 5.04, "along b": 7.25, "along c": 7.27, "mean": 6.33}, "673 K": {"along a": 9.25, "along b": 13.3, "along c": 13.3, "mean": 11.6}}, "at_295_K": {"mean_free_path_nm": {"along a": 18.1, "along b": 14.8, "along c": 14.1}, "current_weighted_mean_free_path_nm": {"along a": 19.3, "along b": 17.1, "along c": 16.0}}, "on_the_0_K_Fermi_surface": {"electron_phonon_coupling": 0.29, "transport_coupling": {"along a": 0.268, "along b": 0.29, "along c": 0.302}, "log_mean_phonon_meV": 16.8, "squared_plasma_energy_eV2": {"along a": 75.3, "along b": 56.2, "along c": 58.8}}}}, "mean_resistivity_at_295_K": {"range_across_methods_as_percent_of_their_mean": 10.0, "over_copper's_in_the_same_functional": {"r²SCAN": 2.68, "PBEsol": 2.74, "RPBE": 2.63}}, "convergence_in_r²SCAN_at_295_K": {"meshes": {"electrons": [16, 12, 12], "phonons": [4, 3, 3], "scattering": [16, 12, 12]}, "compared_with": "only a scattering mesh of half the divisions", "largest_change_of_the_resistivity_along_an_axis_percent": -0.2}, "run_times": ["r²SCAN relaxation of the crystal, with a search for lower electronic states, in the DFT code (8 atoms): 115 s on 16 vCPUs (AMD EPYC).", "PBEsol relaxation of the crystal, with a search for lower electronic states, in the DFT code (8 atoms): 76 s on 32 vCPUs (AMD EPYC).", "RPBE relaxation of the crystal, with a search for lower electronic states, in the DFT code (8 atoms): 78 s on 32 vCPUs (AMD EPYC).", "r²SCAN phonons and phonon-limited resistivity, in the DFT code, 2 runs (8 atoms): 1,730 to 2,020 s each on 32 vCPUs (AMD EPYC).", "PBEsol phonons and phonon-limited resistivity, in the DFT code, 2 runs (8 atoms): 1,105 to 1,467 s each on 32 vCPUs (AMD EPYC, Intel Xeon).", "RPBE phonons and phonon-limited resistivity, in the DFT code, 2 runs (8 atoms): 1,245 to 1,302 s each on 32 vCPUs (AMD EPYC, Intel Xeon)."]}